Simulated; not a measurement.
{"formula": "BaYCuSeS2", "space_group": "Cmcm", "property": "elastic stiffness", "method": {"name": "r²SCAN, from the stresses under strains of about 1% with the atoms relaxed, at 0 K", "program": "dft", "known_error": "In our tests of r²SCAN on semiconductors and insulators without moments, the bulk modulus was typically 6% from the measured one (167 crystals), and the shear modulus 4%, mostly too high (57)."}, "notes": ["The constants are the independent ones, in Voigt's notation, with x along a and y in the plane of a and b.", "The remaining notes are on the crystal's structure and ground state.", "r²SCAN puts Cu's and Ag's filled d levels too high, so such a compound's gap is typically 0.6 to 1.1 eV too narrow, and can close."], "values": {"bulk_modulus_GPa": null, "shear_modulus_GPa": null, "young_modulus_GPa": null, "poisson_ratio": null, "elastically_stable": false, "elastic_constants_GPa": {"C11": 122, "C12": 37.1, "C13": 19.4, "C22": 77.4, "C23": 25.8, "C33": 103, "C44": -10.8, "C55": 31.8, "C66": 42.5}, "density_g_per_cm3": 4.89}, "structure": {"cell": {"a": 4.056, "b": 13.781, "c": 10.526}, "sites": [["Ba", "4c", 0, 0.2439, 0.25], ["Y", "4a", 0, 0, 0], ["Cu", "4c", 0, 0.532, 0.25], ["Se", "4c", 0, 0.9259, 0.25], ["S", "8f", 0, 0.3732, 0.5679]], "relaxed_in": "r²SCAN", "starting_structure": "a calculated one from the Open Quantum Materials Database"}, "ground_state": {"method": "r²SCAN", "program": "dft", "energy_above_hull_meV_per_atom": 21, "magnetic_order": "none"}, "notes_on_the_results": {"notes": ["The crystal is mechanically unstable, and has no moduli: the strain ε₄ lowers its energy."]}, "run_times": {"this_property": ["r²SCAN relaxation in a fixed cell for the elastic constants, 7 runs (12 atoms, 80 k-points): from 12 s (3 steps) to 19 s (5 steps) on 16 vCPUs (AMD EPYC), summing to 1.9 min."]}}